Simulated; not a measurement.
{"formula": "MgSe2", "space_group": "C2/m", "property": "Bader charges", "method": {"name": "r²SCAN+rVV10, with Bader's analysis of the density", "program": "our DFT code", "known_error": "In our tests on over 100 crystals, our DFT code's and VASP's mean charges of an element differed by 0.01 e in the median, and by about 0.3 e at most, in perchlorates, where our DFT code's match a calculation with all the electrons."}, "notes": ["A Bader charge is not an oxidation state: in a salt it's usually smaller, and in an alloy it also counts how the atoms share the space.", "Our own script averages the atoms' charges, and gives any maximum of the density on a bond between two like atoms of a non-metal or metalloid to those atoms."], "caution": "The crystal's structure or ground state is in some doubt; see the notes after the results.", "values": {"mean_charges_e": {"Mg": 1.67, "Se": -0.83}, "mean_basin_volumes_Å3": {"Mg": 6.2, "Se": 33.3}}, "structure": {"cell": {"a": 6.886, "b": 4.328, "c": 5.425, "beta": 115.58}, "sites": [["Mg", "2a", 0, 0, 0], ["Se", "4i", 0.4385, 0, 0.2584]], "relaxed_in": "r²SCAN+rVV10", "starting_structure": "a calculated one from the Alexandria database"}, "ground_state": {"method": "r²SCAN+rVV10", "program": "our DFT code", "energy_above_hull_meV_per_atom": 130, "magnetic_order": "none"}, "notes_on_the_results": {"notes": ["The remaining notes are on the crystal's structure and ground state.", "The crystal lies 130 meV per atom above another structure of this formula, one from the Materials Project in space group Pa-3.", "In r²SCAN+rVV10, a gap as narrow as this crystal's is often half the real one, or less."]}, "run_times": {"this_property": ["Our DFT code, r²SCAN+rVV10 single point with Bader charges (3 atoms, 567 k-points): 16 s on 4 vCPUs (Intel Xeon)."]}}